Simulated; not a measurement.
{"formula": "Eu2PI", "space_group": "R-3m", "property": "band gap", "method": {"name": "HSE06, without phonons or spin–orbit coupling", "program": "our DFT code", "known_error": "In our tests on three rock-salt chalcogenides of divalent europium, HSE06's gap was 1 to 1.5 eV narrower than the measured one, and we have no test on its other compounds."}, "notes": ["The least direct gap is taken within one spin.", "With divalent europium this gap depends on the code: VASP's is usually about 0.3 eV narrower than our DFT code's.", "Spin–orbit coupling, which is left out, may narrow this gap.", "In our tests on 207 iodides, it took 0.2 eV off the gap in the median, and up to 0.5.", "HSE06 with spin–orbit coupling isn't set up here for magnets.", "Coordinates of k are in the reciprocal axes of the conventional cell.", "The remaining notes are on the crystal's structure and ground state.", "r²SCAN can make the volume of a compound of divalent Eu 5% too small."], "caution": "The crystal's structure or ground state is in some doubt; see the notes after the results.", "structure": {"cell": {"a": 4.354, "c": 22.654}, "sites": [["Eu", "6c", 0, 0, 0.2666], ["P", "3a", 0, 0, 0], ["I", "3b", 0, 0, 0.5]], "relaxed_in": "r²SCAN+rVV10", "starting_structure": "a measured one from the Crystallography Open Database"}, "values": {"band_gap_eV": 0.7, "gap_type": "indirect", "valence_top_at": "Γ", "conduction_bottom_at": "zone-boundary point k = (0, 0.5, 1)", "least_direct_gap_eV": 0.88, "least_direct_gap_at": "zone-boundary point k = (0, 0.5, 1)", "band_gap_with_spin_orbit_eV": null}, "ground_state": {"method": "r²SCAN+rVV10", "program": "our DFT code", "energy_above_hull_meV_per_atom": 0, "band_gap_eV": 0.0, "band_gap_with_spin_orbit_eV": 0.0, "magnetic_order": "ferromagnetic", "kind_of_order_is_decided_in_this_method": false}, "notes_on_the_results": {"notes": ["Both edges belong to the majority spin.", "The structure was relaxed as a metal's, since r²SCAN+rVV10 leaves it no gap.", "The remaining notes are on the crystal's structure and ground state.", "Its volume ends 6% smaller than in the measured structure from which it began, which is beyond the usual error.", "The magnetic order is undecided, since the lowest states are too close to rank with confidence.", "r²SCAN puts europium's filled 4f states too high, which often closes a gap, and then makes its magnetic order unreliable. In that functional the crystal's electrons nearly fill whole bands, so the real one may well be a semiconductor.", "Spin–orbit coupling takes the ground state's density of states at the Fermi level from 0.41 to 0.97 per eV per atom. So large a change may come from a sharp peak, and is then unreliable.", "r²SCAN+rVV10 can choose the wrong magnetic order in a metal."]}, "run_times": {"this_property": ["Our DFT code, HSE06 single point with band energies, 2 runs (4 atoms, 108 k-points, bands at 5 k-points, spin-polarised): 17 to 25 s each on 16 vCPUs (AMD EPYC).", "Our DFT code, PBEsol+U single point (4 atoms, 25 k-points, spin-polarised): 5 s on 4 vCPUs (AMD EPYC).", "Our DFT code, HSE06 single point (4 atoms, 108 k-points, spin-polarised): 44 s on 16 vCPUs (Intel Xeon).", "Together these used 23 vCPU-minutes."]}}